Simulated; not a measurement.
{"formula": "Cs3Pd2Cl7", "space_group": "I4/mmm", "property": "magnetic ground state among collinear orders", "method": {"name": "r²SCAN+rVV10", "program": "dft", "known_error": "On insulators without a U in our tests, it told rightly whether a magnet has a net moment or is an antiferromagnet in 124 of 135, missed measured ordered moments by 0.4 μB on average, and gave an order to 9 of 22 that really have none. Its competing phases and elements may have used any of our builds. Put on one zero, their energies agreed within 0.13 meV per atom in nine of ten, but about one magnetic run in fifty ended in another state."}, "notes": ["The moments are spins alone, and a site's is that within a sphere whose radius is about 0.4 of its atom's shortest bond.", "A label such as Cl2 counts that element's sites, in the structure's order.", "Without a U, the gap in r²SCAN+rVV10 of a compound with moments on an open d shell can be several times too narrow."], "caution": "Some of these results are doubtful; see the notes after them.", "structure": {"cell": {"a": 5.016, "c": 26.625}, "sites": [["Cs", "2a", 0, 0, 0], ["Cs", "4e", 0, 0, 0.1828], ["Pd", "4e", 0, 0, 0.4064], ["Cl", "2b", 0, 0, 0.5], ["Cl", "4e", 0, 0, 0.3128], ["Cl", "8g", 0, 0.5, 0.0931]], "relaxed_in": "r²SCAN+rVV10", "starting_structure": "a calculated one from the Alexandria database"}, "values": {"magnetic_order": "antiferromagnetic", "kind_of_order_is_decided_in_this_method": true, "net_moment_μB_per_formula_unit": 0.0, "site_moments_μB": {"Pd": [0.82, -0.82], "Cl2": [0.07, -0.07]}, "list_of_orders": [{"order": "the ground state's order (spins opposed in all of the Pd–Pd pairs at 4.94 Å and all at 4.98 Å)", "energy_meV_per_magnetic_atom": -90}, {"order": "no moments", "energy_meV_per_magnetic_atom": 0}, {"order": "spins opposed in none of the Pd–Pd pairs at 4.94 Å and all at 4.98 Å", "energy_meV_per_magnetic_atom": 13.6}]}, "ground_state": {"method": "r²SCAN+rVV10", "program": "dft", "energy_above_hull_meV_per_atom": 0}, "notes_on_the_results": {"notes": ["By their coarse meshes of k-points, the list's energies can be several meV off.", "Spins are opposed in all of the Pd–Pd pairs at 4.98 Å and in all at 5.02 Å. The pairs that Cl bridges at over 140° are Pd–Cl–Pd at 4.98 Å (180°) and 5.02 Å (179°), all opposed.", "This is the lowest state found from 12 collinear starts. The list's distances and energies, per Pd, are from rougher runs with fewer k-points, on the structure relaxed from parallel spins. With the two compared states relaxed and with the full k-points, this state lies 87 meV per Pd below the state without moments. In the list, the states at 0 and +13.6 are metals."]}}